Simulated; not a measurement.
{"title": "A matched pair for the selective deposition of Mo: MoO₂Cl₂, with SiMe₃(NMe₂) as the inhibitor, on Mo(110) and on InGaZnO₄", "precursor": "MoO₂Cl₂ [dichlorodioxomolybdenum]", "inhibitor": "SiMe₃(NMe₂) [(dimethylamino)trimethylsilane]", "co-reactant": "H₂ [hydrogen]", "series": ["Selective deposition: MoO₂Cl₂ [dichlorodioxomolybdenum], after SiMe₃(NMe₂) [(dimethylamino)trimethylsilane], on two surfaces. The first is bare Mo(110), and the second is each member in turn"], "method": "Plane-wave PAW DFT, on periodic slabs. Learned potentials quenched any glass and proposed the poses and paths, and r²SCAN+rVV10 refined the lowest, so it gives the structures, bond lengths and charges. The other functionals' energies are single points on those structures, with hybrids only where the slab has a gap. A lower pose or path may exist, and only a few sorts of first reaction were searched. On a layer those were up to three sorts at what is left of the surface, and one attack on the inhibitor.", "known_errors": "Such calculations failed our test of whether they predict a measured selectivity. A kinetic rule, which we fixed beforehand, turned their energies into a call of growth on one surface, on the other, or with no selectivity. It was right for 22 of 50 published cases (44%), where always saying “no selectivity” is right for 25. Of the 25 selective cases it got 6 and had 3 backwards, and it called 9 of the other 25 selective. Where all the functionals agreed it was right for 19 of 38. On 24 further cases it got 11, as does that same guess. This tests the slabs, the energies and that rule together, and says nothing of any one energy's accuracy. The simpler comparisons of rates that are given here weren't tested themselves, and neither they nor the methods' agreement should be read as a forecast of whether or where a film grows. Each surface is one small, ideal patch, which is taken to stay as it is. A rate is that of the most reactive site that was found, however scarce, so a face with few such sites can seem as reactive as one with many. Steps, grain boundaries, dirt, later reactions, the precursor's decomposition in the gas and the growth of nuclei are left out, so a ratio of first steps' rates isn't a film's selectivity. This method's transition states missed our check against measurements: r²SCAN+rVV10 put 18 of 19, mostly of small molecules on silicon and metals, lower against the gas than experiments do, and was off by 0.38 eV on average (76% of their mean size, or 3.7 decades in a rate at 250 °C), and rev-vdW-DF2 by 0.30 eV (59%). A second check judged r²SCAN+rVV10's mean errors by pass marks that we fixed beforehand. Its measurements are mostly of small molecules, and its desorptions mostly of weakly bound ones, near 200 K. The 55 free-energy barriers to desorption from metals were 22% off, mostly too high, which passes, but is no better than guessing one value for all (rev-vdW-DF2 was 30% off, mostly too low, and misses). Without Au and Ag r²SCAN+rVV10's error is 32%, which would miss. The 31 on bare oxides and graphite were 18% off, which passes (rev-vdW-DF2 was 29% off, and misses). The 20 prefactors of desorption were 1.5 decades off, mostly too high, which only just passes, but is no better than guessing one value for all. The 16 free-energy barriers to a first reaction on metals were 26% off, mostly too low, which misses (rev-vdW-DF2 was 26% off, mostly too low, and misses). The 14 free-energy barriers to a layer's decomposition on metals were 51% off, mostly too high, which misses, and is no better than guessing one value for all (rev-vdW-DF2 was 50% off, and misses). The worst was four times too high, in a perfect layer that left its fragments no free site, and 3 more layers gave no value. The 10 chances that a precursor reacts at a collision were 4.2 decades off, too high in 8, which misses, and is no better than guessing one value for all (rev-vdW-DF2 was 4.0 decades off, too high in 8, and misses). About half of those references are our estimates from the dose that saturates a face, whereas the calculation is for its best site. The 12 chances that H₂ or CH₄ reacts at a collision with a metal were 1.6 decades off, too high in 12, which passes (rev-vdW-DF2 was 1.0 decades off, too high in 10, and passes). The 43 full layers' densities were 27% off, which misses. On metals the outcome was right for 42 of 43 molecules that react on heating, and 18 of 27 that leave whole, which misses. Another 5 of its slowest cases hadn't ended. No rate was checked for a precursor of Mo, Ru or Hf, on a native oxide, or for any precursor on a layer. The InGaZnO₄ slab isn't in its lowest form. The values here count from the slab as it was prepared, unless they say otherwise.", "definitions": "Energies are electronic ones, in eV, with no zero-point term. A binding energy, a top and a reaction energy count from the surface and the molecule apart, and are negative where they lie lower. A reaction's top is its highest saddle, or what stands in for one, and its products may lie higher still. Its barrier is that top above the whole molecule's bound state, as it's given. No barrier was searched between that state and the gas or a path's start, so the desorption barrier is taken as the binding's size. A reaction's values are those of the site where its path was followed, and its product may lie lower at another. A table of the fastest reaction's rates takes each method's own fastest at each temperature. But on a layer each reaction's way in from the gas was followed too, and gives the top where it's the harder step. A layer's loss counts from the intact layer, with any co-reactant apart. It's that of one of the better-held molecules, so a weaker one may go sooner, and the last ones later. A method that has no value for it is given r²SCAN+rVV10's in the fates. Those and the uptakes are a freshly dosed layer's, before any co-reactant. A star marks what is bound to the surface, and ·H a molecule or ligand that has taken up a hydrogen.", "rates": {"about": "Rates are by transition-state theory, from each named method's energies on r²SCAN+rVV10's structures, with a value for each temperature. The spread is the range of the methods' logarithms. rev-vdW-DF2 and optB88-vdW are close kin, so their agreement shows little. Gases are ideal, with their translation, rigid rotation, symmetry number and spin. Calculated vibrations are r²SCAN+rVV10's harmonic ones, of the whole molecule and of the surface's light atoms that it engages. A small imaginary one counts as real, and any under 50 cm⁻¹ is raised to that. Vibrations from the clean face are r²SCAN+rVV10's harmonic ones for the same sort of state without the inhibitor, so they leave out any entropy that crowding takes. Estimated vibrations come from a rule of ours, which turns a gas's rigid motions into soft vibrations and is fitted to calculated ones, so their prefactors are only typical ones. On 919 calculated states, most of them outside that fit, it misses the free energy's thermal part by 12% on average (about 13-fold in a rate at 280 °C), and by far more with bulky ligands, so it's shifted to match a like calculated state where there is one. Every site is taken to cover 0.2 nm², to match the calculated one, to ignore its neighbours and to trap each molecule that strikes it while it's empty. Desorption follows from that by detailed balance. “At once” marks a constant over kT/h, about 10¹³ s⁻¹, where this theory fails and no spread is given. A reaction's rate is how fast an unreacted site is converted for good, if that were its only reaction. A product can fall back until its by-product leaves, or until a further step uses it up, which is assumed to take a second. Only the time that a site spends unreacted is counted, so a rate can exceed that step's. A reaction with no barrier, whose product lies below the bound molecule, is taken straight from the gas, with no wait as that molecule, so its rate is an upper limit. A layer's group that leaves as a molecule counts as lost only once it's in the gas. An H atom that splits off an arriving molecule on a metal is assumed not to return. The rate includes the wait for a molecule, so it can't exceed the collisions, and methods that all reach that limit may still differ on the barrier. Tunnelling, other conformers and a weakly bound molecule's free gliding are left out, so the spread isn't the whole error. These are single steps on an ideal face, and not rates of growth.", "celsius": [250, 400, 550], "pressures_Pa": {"precursor": 10, "inhibitor": 100, "co-reactant": 100}}, "surfaces": {"Mo(110)": {"is": "bare Mo(110)", "work_function_eV": {"r²SCAN+rVV10": 4.74}}, "InGaZnO₄": {"is": "amorphous InGaZnO₄ with 6.9 OH per nm²", "note": "This is one patch of 1.2 nm² of one glass, whose sites differ from each other and from other patches'.", "slab's_band_edges_from_the_vacuum_eV": {"r²SCAN+rVV10": {"highest_filled": -5.87, "lowest_empty": -3.96}, "HSE06-D3(BJ)": {"highest_filled": -6.7, "lowest_empty": -3.64}}}}, "precursor_on_the_clean_surfaces": {"Mo(110)": {"cell": "1.12 nm², 64 atoms before the gas, 3×3 k-points and 540 eV", "doubts": ["Some of these results are doubtful; see the notes after them."], "whole_molecule": {"held_by": "4 bonds between its Mo and the face's Mo, 4 bonds between its O and the face's Mo and 5 bonds between its Cl and the face's Mo", "shortest_distances_Å": {"its Mo to the face's Mo": 2.39, "its O to the face's Mo": 1.91, "its Cl to the face's Mo": 2.51}, "its_most_stretched_bond": "Mo–Cl, by 27%", "bader_charge_of_the_bound_molecule_e": -2.42, "binding_energy_eV": {"r²SCAN+rVV10": -5.06, "rev-vdW-DF2": -4.54, "optB88-vdW": -4.52, "spread": "0.54 eV (11%)"}, "vibrations": "calculated", "desorption": {"log10_prefactor_per_second_at_400_C": 17.6, "log10_rate_constant_per_second": {"r²SCAN+rVV10": [-30.1, -19.5, -12.7], "rev-vdW-DF2": [-25.1, -15.5, -9.5], "optB88-vdW": [-24.9, -15.4, -9.4], "spread": [5.2, 4.1, 3.3]}}}, "fastest_reaction_by_r²SCAN+rVV10_at_400_C": {"equation": "MoO₂Cl₂ → MoO₂Cl* + Cl*", "doubts": ["Some of these results are doubtful; see the notes after them."], "sort": "scission of its Mo–Cl bond", "bader_charge_of_the_gas's_atoms_at_its_end_e": -2.71, "vibrations": "calculated", "notes_on_the_results": {"doubts": ["No barrier was found on the path to its product, so its rate is an upper limit.", "Its reaction energy is that of a lower form of the product, to which no way was calculated."]}}, "log10_rate_of_the_fastest_reaction_per_site_per_second": {"r²SCAN+rVV10": [4.2, 4.2, 4.1], "rev-vdW-DF2": [4.2, 4.2, 4.1], "optB88-vdW": [4.2, 4.2, 4.1], "spread": [0.0, 0.0, 0.0]}, "other_reactions": [{"equation": "MoO₂Cl₂ → MoOCl* + O* + Cl*, in which further bonds part too", "doubts": ["Some of these results are doubtful; see the notes after them."], "r²SCAN+rVV10": {"top_eV": -5.16}, "notes_on_the_results": {"doubts": ["Another proposed path, which might be lower, came to nothing in DFT.", "One of its bonds parts where no saddle was located, so its saddle is that of another stage.", "Bonds other than its own changed too, and the energies include that."]}}], "notes_on_the_results": {"doubts": ["The bound molecule has a bond far longer than in the gas (Mo–Cl, by 27%), so it's only loosely called whole.", "The single point of the bound molecule has a force of 0.18 eV/Å, where the run that made its structure had 0.02. That run had no spin, and the single point has moments."]}}, "InGaZnO₄": {"cell": "1.16 nm², 105 atoms before the gas, 1×1 k-points and 540 eV", "doubts": ["Some of these results are doubtful; see the notes after them."], "whole_molecule": {"held_by": "2 bonds between its Mo and the face's O, 1 bond between its Cl and the face's Ga, 1 hydrogen bond between its O and the face's H and 1 hydrogen bond between its Cl and the face's H", "shortest_distances_Å": {"its Mo to the face's O": 2.0, "its Cl to the face's Ga": 2.28, "its O to the face's H": 1.82}, "its_most_stretched_bond": "Mo–Cl, by 22%", "bader_charge_of_the_bound_molecule_e": -0.16, "binding_energy_eV": {"r²SCAN+rVV10": -2.09, "rev-vdW-DF2": -1.61, "optB88-vdW": -1.85, "HSE06-D3(BJ)": -2.06, "ωB97M-V": -2.06, "spread": "0.48 eV (23%)"}, "vibrations": "calculated", "desorption": {"log10_prefactor_per_second_at_400_C": 19.1, "log10_rate_constant_per_second": {"r²SCAN+rVV10": [0.2, 4.4, 7.1], "rev-vdW-DF2": [4.8, 8.0, 10.0], "optB88-vdW": [2.5, 6.2, 8.5], "HSE06-D3(BJ)": [0.4, 4.6, 7.2], "ωB97M-V": [0.4, 4.6, 7.2], "spread": [4.6, 3.6, 2.9]}}}, "fastest_reaction_by_r²SCAN+rVV10_at_400_C": {"equation": "MoO₂Cl₂ → MoO₂Cl* + Cl*", "doubts": ["Some of these results are doubtful; see the notes after them."], "sort": "scission of its Mo–Cl bond", "bader_charge_of_the_gas's_atoms_at_its_end_e": -0.25, "reaction_energy_eV": {"r²SCAN+rVV10": -2.18, "rev-vdW-DF2": -1.93, "optB88-vdW": -2.21, "HSE06-D3(BJ)": -2.28, "ωB97M-V": -2.27, "spread": "0.35 eV (16%)"}, "vibrations": "calculated", "notes_on_the_results": {"doubts": ["No barrier was found on the path to its product. By r²SCAN+rVV10 at 400 °C its product mostly falls back, so its rate rests on the assumed further step, and would be higher if that is quicker."]}}, "log10_rate_of_the_fastest_reaction_per_site_per_second": {"r²SCAN+rVV10": [4.2, 2.5, -0.3], "rev-vdW-DF2": [4.1, 0.6, -1.8], "optB88-vdW": [4.2, 2.7, -0.1], "HSE06-D3(BJ)": [4.2, 3.2, 0.3], "ωB97M-V": [4.2, 3.1, 0.3], "spread": [0.1, 2.6, 2.1]}, "other_reactions": [{"equation": "O–H* + MoO₂Cl₂ → O–MoOCl₂(OH)*", "doubts": ["Some of these results are doubtful; see the notes after them."], "r²SCAN+rVV10": {"top_eV": -1.23, "reaction_energy_eV": -1.7}, "notes_on_the_results": {"doubts": ["At 400 °C its product mostly falls back.", "Its top is that of an earlier step, on the one way that DFT traced back from its path's start, and another way might be lower.", "Its reaction energy is that of a lower form of the product, to which no way was calculated."]}}], "notes_on_the_results": {"doubts": ["The bound molecule has a bond far longer than in the gas (Mo–Cl, by 22%), so it's only loosely called whole."]}}}, "inhibitor_on_the_clean_surfaces": {"Mo(110)": {"cell": "1.12 nm², 64 atoms before the gas, 3×3 k-points and 510 eV", "whole_molecule": {"held_by": "1 bond between its N and the face's Mo", "shortest_distances_Å": {"its N to the face's Mo": 2.45}, "its_most_stretched_bond": "Si–N, by 5%", "bader_charge_of_the_bound_molecule_e": -0.12, "binding_energy_eV": {"r²SCAN+rVV10": -1.33, "rev-vdW-DF2": -1.1, "optB88-vdW": -1.15, "spread": "0.23 eV (17%)"}, "vibrations": "calculated", "desorption": {"log10_prefactor_per_second_at_400_C": 18.3, "log10_rate_constant_per_second": {"r²SCAN+rVV10": [6.1, 8.9, 10.6], "rev-vdW-DF2": [8.4, 10.6, 12.0], "optB88-vdW": [7.9, 10.3, 11.7], "spread": [2.3, 1.7, 1.4]}}}, "fastest_reaction_by_r²SCAN+rVV10_at_400_C": {"equation": "SiMe₃(NMe₂) → C₅H₁₄NSi* + H*, by C–H scission", "doubts": ["Some of these results are doubtful; see the notes after them."], "sort": "scission of one of its C–H bonds", "lengths_at_its_top_Å": {"C–H, parting": 1.43}, "bader_charge_of_the_gas's_atoms_at_its_end_e": -1.11, "barrier_eV": {"r²SCAN+rVV10": 0.41, "rev-vdW-DF2": 0.4, "optB88-vdW": 0.48, "spread": "0.08 eV (20%)"}, "vibrations": "calculated", "log10_prefactor_per_second_at_400_C": 12.0, "notes_on_the_results": {"doubts": ["By r²SCAN+rVV10 at 400 °C its H could return within a second, so its rate holds only if that H is carried off.", "Its reaction energy is that of a lower form of the product, to which no way was calculated."]}}, "log10_rate_of_the_fastest_reaction_per_site_per_second": {"r²SCAN+rVV10": [5.3, 5.2, 4.7], "rev-vdW-DF2": [5.3, 4.4, 3.5], "optB88-vdW": [5.2, 4.2, 3.3], "spread": [0.1, 1.0, 1.4]}, "other_reactions": [{"equation": "SiMe₃(NMe₂) → SiC₄H₁₂N* + CH₃*", "doubts": ["Some of these results are doubtful; see the notes after them."], "notes_on_the_results": {"doubts": ["At 400 °C its product mostly falls back.", "Its reaction energy is that of a lower form of the product, to which no way was calculated."]}}, {"equation": "SiMe₃(NMe₂) → SiMe₃* + NMe₂*", "doubts": ["Some of these results are doubtful; see the notes after them."], "notes_on_the_results": {"doubts": ["No path was found.", "On its path the molecule comes near its periodic image, so the values include that contact."]}}]}, "InGaZnO₄": {"cell": "1.16 nm², 105 atoms before the gas, 1×1 k-points and 540 eV", "whole_molecule": {"held_by": "1 hydrogen bond between its N and the face's H", "shortest_distances_Å": {"its N to the face's H": 1.63}, "bader_charge_of_the_bound_molecule_e": 0.08, "binding_energy_eV": {"r²SCAN+rVV10": -1.02, "rev-vdW-DF2": -0.89, "optB88-vdW": -1.16, "HSE06-D3(BJ)": -1.07, "ωB97M-V": -1.0, "spread": "0.27 eV (26%)"}, "vibrations": "calculated", "desorption": {"log10_prefactor_per_second_at_400_C": 19.1, "log10_rate_constant_per_second": {"r²SCAN+rVV10": [10.4, 12.3, "at once"], "rev-vdW-DF2": [11.7, "at once", "at once"], "optB88-vdW": [9.0, 11.3, 12.7], "HSE06-D3(BJ)": [9.9, 11.9, 13.2], "ωB97M-V": [10.5, 12.5, "at once"], "spread": [2.7, null, null]}}}, "fastest_reaction_by_r²SCAN+rVV10_at_400_C": {"equation": "O–H* + SiMe₃(NMe₂) → O–SiMe₃* + HNMe₂", "sort": "exchange of its NMe₂ with the face's O–H", "lengths_at_its_top_Å": {"O–H, parting": 2.31, "H–N, forming": 1.03, "Si–O, forming": 1.81}, "barrier_eV": {"r²SCAN+rVV10": 0.54, "rev-vdW-DF2": 0.6, "optB88-vdW": 0.65, "HSE06-D3(BJ)": 0.68, "spread": "0.14 eV (26%)"}, "desorption_barrier_of_the_by_product_eV": {"r²SCAN+rVV10": 0.56, "rev-vdW-DF2": 0.48, "optB88-vdW": 0.63, "HSE06-D3(BJ)": 0.58, "spread": "0.15 eV (27%)"}, "vibrations": "calculated", "log10_prefactor_per_second_at_400_C": 12.6}, "log10_rate_of_the_fastest_reaction_per_site_per_second": {"r²SCAN+rVV10": [1.7, 1.0, 0.6], "rev-vdW-DF2": [-0.2, -0.5, -0.6], "optB88-vdW": [2.0, 1.2, 0.8], "HSE06-D3(BJ)": [0.9, 0.4, 0.0], "spread": [2.2, 1.7, 1.4]}, "other_reactions": [{"equation": "SiMe₃(NMe₂) → SiMe₃* + NMe₂*", "r²SCAN+rVV10": {"reaction_energy_eV": -1.54}, "notes_on_the_results": {"doubts": ["At 400 °C its product mostly falls back.", "A path with a saddle 0.31 eV lower was passed over, for its poorer product or its other stages."]}}]}}, "inhibitor_layers": {"Mo(110)": {"form": "a layer of SiC₅H₁₄N from SiMe₃(NMe₂), held by C–Mo and N–Mo bonds (SiMe₃(NMe₂) → SiC₅H₁₄N* + ½ H₂)", "molecules_in_the_cell": 3, "molecules_per_nm2": 2.0, "height_Å": 5.5, "bonds_to_the_face": {"C–Mo": {"for_each_molecule": 2.3, "mean_Å": 2.36}, "N–Mo": {"for_each_molecule": 1.0, "mean_Å": 2.44}}, "share_of_the_face_hidden_from_above": 0.82, "widest_opening_from_above_Å": 1.9, "widest_opening_with_one_missing_Å": 7.2, "energy_of_adding_the_first_eV": {"r²SCAN+rVV10": -1.64, "rev-vdW-DF2": -1.46, "optB88-vdW": -1.42, "spread": "0.22 eV (13%)"}, "loss_by_heat": {"equation": "C₅H₁₄NSi* → CH₂* + C₄H₁₂NSi*", "doubts": ["Only the scission of one of each molecule's Si–C bonds was searched. Its other bonds may part far sooner.", "Some of these results are doubtful; see the notes after them."], "top_eV": {"r²SCAN+rVV10": 0.28, "rev-vdW-DF2": 0.26, "optB88-vdW": 0.36, "spread": "0.10 eV (36%)"}, "vibrations": "calculated and estimated", "log10_rate_of_crossing_its_top_per_molecule_per_second": {"r²SCAN+rVV10": [10.1, 10.6, 11.0], "rev-vdW-DF2": [10.3, 10.8, 11.1], "optB88-vdW": [9.4, 10.1, 10.5], "spread": [0.9, 0.7, 0.6]}, "notes_on_the_results": {"doubts": ["By r²SCAN+rVV10 at 400 °C its product mostly falls back, so its rate of crossing is an upper limit on its decomposing by this path.", "In C₅H₁₄NSi* → CH₂* + C₄H₁₂NSi* nothing was followed to the gas. Its products lie where the path ended, which may be far above their lowest places. So the molecule may decompose nearly as fast as it crosses that top."]}}, "loss_by_H₂": {"equation": "C₅H₁₄NSi* + H₂ → SiMe₃(NMe₂) + H*", "doubts": ["Some of these results are doubtful; see the notes after them."], "reaction_energy_with_the_by_product_in_the_gas_eV": {"r²SCAN+rVV10": 0.46, "rev-vdW-DF2": 0.46, "optB88-vdW": 0.58, "spread": "0.12 eV (26%)"}, "vibrations": "calculated", "notes_on_the_results": {"doubts": ["Its path passes through a minimum at -1.47 eV in r²SCAN+rVV10, and its rate includes the wait there, with another state's vibrations standing in for that minimum's.", "This is of H₂'s binding. The bound molecule has a bond far longer than in the gas (H–H, by 25%), so it's only loosely called whole.", "The layer is crowded, in that its weakest molecule gains 0.4 eV less than a lone one in r²SCAN+rVV10. Any one molecule's loss can relieve that, so a fast loss may only thin the layer."]}}}, "InGaZnO₄": {"form": "a layer of SiC₃H₉ from SiMe₃(NMe₂), held by Si–O bonds, in place of some of the face's H (SiMe₃(NMe₂) + H* → SiC₃H₉* + C₂H₇N)", "molecules_in_the_cell": 4, "molecules_per_nm2": 3.4, "height_Å": 3.4, "bonds_to_the_face": {"Si–O": {"for_each_molecule": 1.0, "mean_Å": 1.65}}, "share_of_the_face_hidden_from_above": 0.95, "widest_opening_from_above_Å": 0.9, "widest_opening_with_one_missing_Å": 3.8, "face's_protons_left_in_the_cell": {"O–H": 4}, "energy_of_adding_the_first_eV": {"r²SCAN+rVV10": -1.07, "rev-vdW-DF2": -0.93, "optB88-vdW": -1.11, "HSE06-D3(BJ)": -1.12, "ωB97M-V": -1.09, "spread": "0.19 eV (18%)"}, "loss_by_heat": {"equation": "C₃H₉OSi* + H* → C₃H₁₀OSi", "doubts": ["Some of these results are doubtful; see the notes after them."], "top_eV": {"r²SCAN+rVV10": 1.59, "rev-vdW-DF2": 1.31, "optB88-vdW": 1.33, "HSE06-D3(BJ)": 1.55, "ωB97M-V": 1.59, "spread": "0.28 eV (18%)"}, "note": "In r²SCAN+rVV10 its top is crossed far faster than this, and the rate is set by the escape of what leaves.", "reaction_energy_with_the_by_product_adsorbed_eV": {"r²SCAN+rVV10": 1.4, "rev-vdW-DF2": 1.13, "optB88-vdW": 1.14, "HSE06-D3(BJ)": 1.39, "ωB97M-V": 1.39, "spread": "0.27 eV (19%)"}, "reaction_energy_with_the_by_product_in_the_gas_eV": {"r²SCAN+rVV10": 2.88, "rev-vdW-DF2": 2.42, "optB88-vdW": 2.71, "HSE06-D3(BJ)": 2.87, "ωB97M-V": 2.98, "spread": "0.56 eV (19%)"}, "vibrations": "calculated", "log10_rate_per_molecule_per_second": {"r²SCAN+rVV10": [-8.1, -2.2, 1.5], "rev-vdW-DF2": [-3.6, 1.3, 4.3], "optB88-vdW": [-6.4, -0.9, 2.6], "HSE06-D3(BJ)": [-8.0, -2.1, 1.6], "ωB97M-V": [-9.0, -2.9, 1.0], "spread": [5.4, 4.2, 3.3]}, "notes_on_the_results": {"doubts": ["Its saddle is very loose, or another motion's.", "The layer is crowded, in that its weakest molecule gains 0.4 eV less than a lone one in r²SCAN+rVV10. Any one molecule's loss can relieve that, so a fast loss may only thin the layer."]}}}}, "precursor_on_a_full_layer": {"InGaZnO₄": {"note": "These take the layer as given, though r²SCAN+rVV10 doesn't show it to stay at 550 °C.", "cell": "1.16 nm², with 153 atoms in the slab and its layer, 1×1 k-points and a cutoff of 540 eV", "not_searched": ["The clean face's reaction O–H* + MoO₂Cl₂ → O–MoOCl₂(OH)* wasn't searched here.", "The products of scission of its Mo–Cl bond didn't keep their bonds as DFT relaxed them."], "whole_molecule": {"held_by": "no bond or hydrogen bond, going by distances", "shortest_distances_Å": {"its O to an inhibitor's H": 2.5}, "height_of_its_Mo_above_the_undisturbed_layer's_highest_heavy_atom_Å": 2.5, "bader_charge_of_the_bound_molecule_e": -0.02, "binding_energy_eV": {"r²SCAN+rVV10": -0.32, "rev-vdW-DF2": -0.27, "optB88-vdW": -0.41, "HSE06-D3(BJ)": -0.42, "spread": "0.15 eV (47%)"}, "vibrations": "estimated", "desorption": {"log10_rate_constant_per_second": {"r²SCAN+rVV10": ["at once", "at once", "at once"], "rev-vdW-DF2": ["at once", "at once", "at once"], "optB88-vdW": ["at once", "at once", "at once"], "HSE06-D3(BJ)": ["at once", "at once", "at once"]}}}, "fastest_reaction_by_r²SCAN+rVV10_at_400_C": {"equation": "O–[C₃H₉Si]* + MoO₂Cl₂ → O–MoO₂Cl* + [C₃H₉Si]Cl, where the inhibitor's group is in square brackets", "sort": "an attack across the Si–O bond that anchors the inhibitor", "lengths_at_its_top_Å": {"Si–O, parting": 2.31, "Si–Cl, forming": 2.3, "Mo–O, forming": 1.96}, "barrier_eV": {"r²SCAN+rVV10": 2.08, "rev-vdW-DF2": 2.12, "optB88-vdW": 2.13, "HSE06-D3(BJ)": 2.15, "spread": "0.07 eV (3%)"}, "top_eV": {"r²SCAN+rVV10": 1.75, "rev-vdW-DF2": 1.85, "optB88-vdW": 1.72, "HSE06-D3(BJ)": 1.73, "spread": "0.13 eV (7%)"}, "reaction_energy_with_the_by_product_in_the_gas_eV": {"r²SCAN+rVV10": -0.47, "rev-vdW-DF2": -0.52, "optB88-vdW": -0.44, "HSE06-D3(BJ)": -0.68, "spread": "0.24 eV (51%)"}, "desorption_barrier_of_the_by_product_eV": "The products lie under 0.1 eV higher apart than where the path ended, which may be a strained state.", "vibrations": "estimated", "log10_prefactor_per_second_at_400_C": 10.3}, "log10_rate_of_the_fastest_reaction_per_site_per_second": {"r²SCAN+rVV10": [-19.6, -15.8, -13.3], "rev-vdW-DF2": [-20.6, -16.5, -13.9], "optB88-vdW": [-19.3, -15.5, -13.1], "HSE06-D3(BJ)": [-19.4, -15.6, -13.2], "spread": [1.3, 1.0, 0.8]}}}, "precursor_on_a_layer_with_one_molecule_missing": {"Mo(110)": {"note": "These take the layer as given, though r²SCAN+rVV10 doesn't show it to stay at 250 or 400 or 550 °C.", "cell": "1.54 nm², with 130 atoms in the slab and its layer, 2×2 k-points and a cutoff of 540 eV", "not_searched": ["No further reaction was searched, since in the learned potential the precursor reacts freely with the face itself."], "whole_molecule": {"held_by": "bonding of its Mo to the face's Mo, bonding of its O to the face's Mo and bonding of its Cl to the face's Mo", "shortest_distances_Å": {"its Mo to the face's Mo": 2.47}, "height_of_its_Mo_above_the_undisturbed_layer's_highest_heavy_atom_Å": -2.9, "bader_charge_of_the_bound_molecule_e": -2.63, "binding_energy_eV": {"r²SCAN+rVV10": -5.57, "rev-vdW-DF2": -5.04, "optB88-vdW": -5.07, "spread": "0.53 eV (10%)"}, "vibrations": "estimated", "desorption": {"log10_prefactor_per_second_at_400_C": 18.2, "log10_rate_constant_per_second": {"r²SCAN+rVV10": [-34.4, -22.7, -15.3], "rev-vdW-DF2": [-29.3, -18.7, -12.0], "optB88-vdW": [-29.6, -18.9, -12.2], "spread": [5.1, 4.0, 3.3]}}}, "fastest_reaction_by_r²SCAN+rVV10_at_400_C": {"equation": "MoO₂Cl₂ → MoO₂Cl* + Cl*", "doubts": ["Some of these results are doubtful; see the notes after them."], "sort": "scission of its Mo–Cl bond", "vibrations": "from the clean face and estimated", "notes_on_the_results": {"doubts": ["No barrier was found on the path to its product. By r²SCAN+rVV10 at 400 °C its product mostly falls back, so its rate rests on the assumed further step, and would be higher if that is quicker, as when its parts move apart on the metal or one of them desorbs.", "That nothing hinders its way from the gas is the learned potential's finding alone."]}}, "log10_rate_of_the_fastest_reaction_per_site_per_second": {"r²SCAN+rVV10": [-1.2, -1.0, -0.8], "rev-vdW-DF2": [-1.2, -0.9, -0.8], "optB88-vdW": [-1.1, -0.8, -0.7], "spread": [0.1, 0.2, 0.1]}}, "InGaZnO₄": {"note": "These take the layer as given, though r²SCAN+rVV10 doesn't show it to stay at 550 °C.", "cell": "1.16 nm², with 141 atoms in the slab and its layer, 1×1 k-points and a cutoff of 540 eV", "not_searched": ["The clean face's reaction O–H* + MoO₂Cl₂ → O–MoOCl₂(OH)* wasn't searched here."], "whole_molecule": {"held_by": "bonding of its Mo to the face's O and hydrogen bonding of its O to the face's H", "shortest_distances_Å": {"its O to the face's H": 1.78, "its Mo to the face's O": 2.09}, "height_of_its_Mo_above_the_undisturbed_layer's_highest_heavy_atom_Å": -1.6, "bader_charge_of_the_bound_molecule_e": -0.18, "binding_energy_eV": {"r²SCAN+rVV10": -1.41, "rev-vdW-DF2": -1.1, "optB88-vdW": -1.37, "HSE06-D3(BJ)": -1.55, "ωB97M-V": -1.39, "spread": "0.45 eV (32%)"}, "vibrations": "estimated", "desorption": {"log10_prefactor_per_second_at_400_C": 17.0, "log10_rate_constant_per_second": {"r²SCAN+rVV10": [4.6, 7.4, 9.1], "rev-vdW-DF2": [7.6, 9.7, 11.0], "optB88-vdW": [5.0, 7.7, 9.4], "HSE06-D3(BJ)": [3.3, 6.4, 8.3], "ωB97M-V": [4.9, 7.6, 9.3], "spread": [4.3, 3.3, 2.7]}}}, "fastest_reaction_by_r²SCAN+rVV10_at_400_C": {"equation": "MoO₂Cl₂ → MoO₂Cl* + Cl*", "doubts": ["Some of these results are doubtful; see the notes after them."], "sort": "scission of its Mo–Cl bond", "reaction_energy_eV": {"r²SCAN+rVV10": -1.92, "rev-vdW-DF2": -1.46, "optB88-vdW": -1.72, "HSE06-D3(BJ)": -2.03, "ωB97M-V": -1.95, "spread": "0.57 eV (30%)"}, "vibrations": "from the clean face and estimated", "notes_on_the_results": {"doubts": ["No barrier was found on the path to its product. By r²SCAN+rVV10 at 400 °C its product mostly falls back, so its rate rests on the assumed further step, and would be higher if that is quicker.", "That nothing hinders its way from the gas is the learned potential's finding alone.", "Other bonds changed too, or an inhibitor was pushed up, and the energies include that."]}}, "log10_rate_of_the_fastest_reaction_per_site_per_second": {"r²SCAN+rVV10": [4.0, 0.6, -1.9], "rev-vdW-DF2": [0.0, -2.9, -4.7], "optB88-vdW": [2.5, -1.0, -3.1], "HSE06-D3(BJ)": [4.2, 1.4, -1.2], "ωB97M-V": [4.1, 0.7, -1.8], "spread": [4.2, 4.3, 3.5]}, "other_reactions": [{"equation": "O–[C₃H₉Si]* + MoO₂Cl₂ → O–MoO₂Cl* + [C₃H₉Si]Cl, where the inhibitor's group is in square brackets", "doubts": ["Some of these results are doubtful; see the notes after them."], "r²SCAN+rVV10": {"top_eV": 0.37, "reaction_energy_with_the_by_product_in_the_gas_eV": -0.52}, "notes_on_the_results": {"doubts": ["Its saddle wasn't followed down to the reactants and the products.", "Other bonds changed too, or an inhibitor was pushed up, and the energies include that."]}}, {"equation": "MoO₂Cl₂ → its products* (Mo–Cl parted)", "doubts": ["Some of these results are doubtful; see the notes after them."], "r²SCAN+rVV10": {"reaction_energy_eV": -1.63}, "notes_on_the_results": {"doubts": ["No barrier was found.", "At 400 °C its product mostly falls back.", "That nothing hinders its way from the gas is the learned potential's finding alone.", "Other bonds changed too, or an inhibitor was pushed up, and the energies include that."]}}]}}, "comparison": {"about": "These are calculated steps on ideal slabs, and no forecast of whether or where a film grows, even where the methods agree. A rule that we built on such steps called 22 of 50 published cases of selective deposition rightly (44%), where always saying “no selectivity” gets 25. What follows comes from the same states as the rates above. The precursor's uptake is how often an empty site gains it for at least a second. Where the bound molecule stays that long, every collision is assumed to count, less any that a calculated saddle before that state turns back. Otherwise it's the collisions times the chance of its likeliest reaction that leaves its central atom there. It has a range where a product can fall back or carry that atom off, or where the whole molecule, if it ignored its neighbours, would fill most sites but leaves within a second, as the further step that uses that state up takes a second or no time. Where r²SCAN+rVV10 has a by-product leave within that second, its calculated exit is the further step, and gives no range. By our own criterion the inhibitor stays where a lone molecule takes the layer's form within 100 s at 100 Pa, and then can't return to the gas within a second. A form that loses an H to a metal, or an acidic one to a bare metallic nitride's N or a metal's adsorbed O (whose hop to the metal is assumed), stays instead unless it's over 0.2 eV uphill in free energy, with that H adsorbed or gone as H₂ at 0.1 Pa, and always where we lack the H's energy. The layer is then taken to be complete, unless heat removes one of its molecules, or takes one over the top of a scission on a metal (other than a β hydrogen's), within a second, which may only thin it, and the precursor then has no rate. Nor has it where a form that wouldn't last crosses such a top, or loses one of two fragments other than H, sooner than it returns to the gas. Otherwise, where no form stays the surface is taken to be clean, though a few molecules may still break there, and where only another form does, whose layer wasn't calculated, the precursor has no rate. A layer is full by our own cut-off on what a further molecule gains, and a missing molecule's site is as it was before the inhibitor came. Further bonds, cross-links and reactions of a molecule's leftover ligands are left out, and only a few sorts of loss were searched. A form that has given off a by-product is assumed not to return, though on a hydroxylated oxide it might, by taking a neighbouring OH's proton.", "the_inhibitor's_fate": {"Mo(110)": {"note": "These leave out a possible way of decomposing, which wasn't searched.", "r²SCAN+rVV10": ["thins or decomposes", "thins or decomposes", "thins or decomposes"], "rev-vdW-DF2": ["thins or decomposes", "thins or decomposes", "thins or decomposes"], "optB88-vdW": ["thins or decomposes", "thins or decomposes", "thins or decomposes"]}, "InGaZnO₄": {"r²SCAN+rVV10": ["stays", "stays", "thins or decomposes"], "rev-vdW-DF2": ["stays", "thins or decomposes", "thins or decomposes"], "optB88-vdW": ["stays", "stays", "thins or decomposes"], "HSE06-D3(BJ)": ["stays", "stays", "thins or decomposes"]}}, "log10_of_the_precursor's_uptake_on_Mo(110)_over_that_on_InGaZnO₄": {"without the inhibitor": {"r²SCAN+rVV10": [0.0, "0.0 to 1.7", "0.0 to 4.4"], "rev-vdW-DF2": [0.2, "0.0 to 3.5", "0.0 to 5.9"], "optB88-vdW": [0.0, "0.0 to 1.5", "0.0 to 4.3"], "spread": [0.2, 2.0, 1.6]}}, "at_400_C": {"without the inhibitor": "By r²SCAN+rVV10, on Mo(110) the precursor binds by 5.1 eV and stays, and is assumed to be taken up at every collision, which is an upper limit, as any barrier on its way in is left out. On Mo(110) its bound state already has a bond far longer than in the gas, and so is partly reacted. On InGaZnO₄ the precursor is taken up by reacting (MoO₂Cl₂ → MoO₂Cl* + Cl*), at about 10^2 s⁻¹, or at about 10^4 s⁻¹ if that product, which can fall back, is used up at once. On InGaZnO₄ DFT didn't search for a barrier on the way to that path's start, so the rate may be too high. Its calculated uptake is left undecided between the two by all 3 methods. It's over 1 s⁻¹ on both by all 3 methods."}}, "run_times": {"about": "Measured hours of all the calculations that this pair draws on, most of which other records share. A card is a GPU.", "programs": ["dft", "dft", "PET-MAD-S 1.6.0", "simple-dftd3 1.7"], "r²SCAN+rVV10": {"core_hours": 1456.31}, "rev-vdW-DF2": {"core_hours": 133.8}, "optB88-vdW": {"core_hours": 118.98}, "HSE06-D3(BJ)": {"core_hours": 66.86, "card_hours": 0.01}, "ωB97M-V": {"core_hours": 120.82, "card_hours": 0.01}, "searches, and other runs": {"core_hours": 557.31, "card_hours": 0.3}}}